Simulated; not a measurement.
{"formula": "Y4MgV3O12", "space_group": "P-1", "property": "effective masses", "method": {"name": "r²SCAN+U without spin–orbit coupling or phonons, as the bare bands' conductivity masses, averaged over each edge's carriers at 300 K", "program": "The DFT code and BoltzTraP2 26.3.1"}, "notes": ["A carrier's mass is the harmonic mean over directions.", "The distance to the next band is the least at one k-point, among the states within 0.1 eV of the edge.", "The moments are held in their order, which a real crystal may have lost at 300 K. Another order, even of nearly the same energy, can halve or double a heavy mass.", "Values are capped at 50 mₑ. A heavier mass is only rough, and the interpolation's noise can make it far too light.", "These masses can depend strongly on the U, and with the same U two codes differed by a quarter in one of our tests. Real carriers in such a crystal may hop as small polarons, which are left out.", "The remaining notes are on the crystal's structure and ground state.", "In our tests on oxides, the gap in r²SCAN with a U missed measured ones by 0.5 eV on average, and was about as often too wide as too narrow.", "r²SCAN+U can choose the wrong magnetic order, or give one to a crystal that really has none."], "caution": "Some of these results are doubtful; see the notes after them.", "structure": {"cell": {"a": 5.261, "b": 5.584, "c": 7.62, "alpha": 90.12, "beta": 89.83, "gamma": 91.22}, "sites": [["Y", "2i", 0.0254, 0.5736, 0.7508], ["Y", "2i", 0.4916, 0.0635, 0.7498], ["Mg", "1a", 0, 0, 0], ["V", "1b", 0, 0, 0.5], ["V", "1e", 0.5, 0.5, 0], ["V", "1h", 0.5, 0.5, 0.5], ["O", "2i", 0.1065, 0.0422, 0.2535], ["O", "2i", 0.1916, 0.3038, 0.558], ["O", "2i", 0.2088, 0.3161, 0.9464], ["O", "2i", 0.3145, 0.7988, 0.556], ["O", "2i", 0.3158, 0.7968, 0.943], ["O", "2i", 0.3841, 0.5414, 0.2451]], "relaxed_in": "r²SCAN+U (U = 1 eV on V)", "starting_structure": "a guess, made by putting other elements into another crystal's structure, and relaxing or resizing it with learned potentials"}, "values": {"electron_mass_mₑ": 15, "electron_masses_by_direction_mₑ": {"along c": 6.3, "along [110]": 28, "at 4° from [1−10]": "over 50"}, "electron_density_of_states_mass_mₑ": 9.0, "effective_density_of_conduction_states_at_300_K_per_cm3": 6.8e+20, "distance_to_the_next_conduction_band_of_its_spin_eV": 0.0, "hole_mass_mₑ": 14, "hole_masses_by_direction_mₑ": {"at 13° from [110]": 8.0, "at 16° from [1−10]": 14, "along c": "over 50"}, "hole_density_of_states_mass_mₑ": 9.8, "effective_density_of_valence_states_at_300_K_per_cm3": 7.7e+20, "distance_to_the_next_valence_band_of_its_spin_eV": 0.0}, "ground_state": {"method": "r²SCAN+U", "program": "dft", "energy_above_hull_meV_per_atom": 1, "magnetic_order": "antiferromagnetic"}, "notes_on_the_results": {"notes": ["Electrons: 6.35 mₑ along c, 27.7 along [110] and 92 at 4° from [1−10], with a harmonic mean of 14.7. Their density-of-states mass, with all bands and valleys, is 8.98 mₑ. At the edge's own wavevector, the next band of its spin lies 0.11 eV higher. Among the states within 0.1 eV of the edge, that vertical distance falls to zero.", "Holes: 8.02 mₑ at 13° from [110], 13.6 at 16° from [1−10] and 57 along c, with a harmonic mean of 13.9. Their density-of-states mass, with all bands and valleys, is 9.80 mₑ. At the edge's own wavevector, the next band of its spin lies 0.08 eV lower. Among the states within 0.1 eV of the edge, that vertical distance falls to zero.", "The gap of these bands, 0.71 eV, is well under HSE06's, 2.00, but HSE06 can overstate the gaps of such compounds, so either may be the nearer.", "The magnetic cell is twice as large as the crystal's primitive cell. That folds the bands, so the next band can be the same one, brought from another wavevector."], "on_the_method": {"known_error": "We have no test on magnets or on bands as narrow as its electrons' and holes', whose masses depend strongly on the functional and the U, and whose real carriers often hop as small polarons."}}, "run_times": {"this_property": ["r²SCAN+U single point with band energies, 5 runs (40 atoms, 90 k-points, spin-polarised): from 65 s (bands at 68 k-points) to 4.2 min (bands at 320 k-points) on 16 vCPUs (AMD EPYC), summing to 14 min.", "BoltzTraP2, band interpolation and Boltzmann transport (40 atoms, 12 bands, 474 irreducible k-points): 8 s on 4 vCPUs (AMD EPYC).", "Together these used 3.7 vCPU-hours."]}}